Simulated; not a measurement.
{"formula": "Ca2Ni4Ga3Si", "space_group": "P-4m2", "property": "relaxed structure and formation energy", "method": {"name": "r²SCAN", "program": "dft", "known_error": "On magnetic metals in our tests, it missed measured formation enthalpies by 0.08 eV per atom and volumes by 2% on average. Its competing phases and elements may have used any of our builds. Put on one zero, their energies agreed within 0.13 meV per atom in nine of ten, but about one magnetic run in fifty ended in another state."}, "notes": ["A learned potential took the relaxation's first steps, and DFT finished it. No distortion of lower symmetry was looked for, except any that an order of spins or orbitals brings, so the crystal may be unstable against one.", "The hull is built from a list of measured and predicted phases of these elements, in the same method. Most of those were relaxed by a learned potential and then loosely by DFT, which in a few left the potential's cell as it was.", "In our tests the cohesive energies of 22 transition metals missed by 0.4 eV per atom on average, and a compound carries its elements' errors in proportion.", "The states at the Fermi level are averaged over about 0.1 eV.", "A label such as Ni1 counts that element's sites, in the structure's order.", "Our list of phases has no other structure of this formula, so none was compared."], "caution": "Some of these results are doubtful; see the notes after them.", "structure": {"cell": {"a": 4.065, "c": 9.709}, "sites": [["Ca", "2g", 0, 0.5, 0.2508], ["Ni", "1a", 0, 0, 0], ["Ni", "1b", 0.5, 0.5, 0], ["Ni", "2g", 0, 0.5, 0.6231], ["Ga", "1c", 0.5, 0.5, 0.5], ["Ga", "2g", 0, 0.5, 0.8721], ["Si", "1d", 0, 0, 0.5]], "relaxed_in": "r²SCAN", "before_relaxation": {"source": "a guess, made by putting other elements into a known structure and scaling its cell", "space_group": "P-4m2", "cell": {"a": 4.21, "c": 9.395}, "sites": [["Ca", "2g", 0, 0.5, 0.2473], ["Ni", "1a", 0, 0, 0], ["Ni", "1b", 0.5, 0.5, 0], ["Ni", "2g", 0, 0.5, 0.6233], ["Ga", "1c", 0.5, 0.5, 0.5], ["Ga", "2g", 0, 0.5, 0.8765], ["Si", "1d", 0, 0, 0.5]]}}, "values": {"formation_energy_eV_per_atom": -0.472, "energy_above_hull_meV_per_atom": 69, "cohesive_energy_eV_per_atom": 4.07, "band_gap_eV": 0.0, "states_at_fermi_level_per_eV_per_atom": 0.54, "unenhanced_sommerfeld_coefficient_mJ_per_K2_per_mol_of_atoms": 1.28, "density_g_per_cm3": 5.72, "volume_Å3_per_atom": 16.04, "magnetic_order": "ferromagnetic", "kind_of_order_is_decided_in_this_method": false, "net_moment_μB_per_formula_unit": 0.4, "dimensions_of_bonding": 3, "is_polar": false, "nearest_neighbours_Å": {"Ni–Ga": 2.36, "Ni–Si": 2.36, "Ca–Ga": 3.11}, "neighbours": {"Ca": "6 Ga (4 at 3.11 and 2 at 3.16 Å), 8 Ni (4 at 3.12 and 4 at 3.17 Å) and 2 Si at 3.16 Å", "Ni1 and Ni2": "4 Ga at 2.38 Å, 4 Ni at 2.87 Å and 4 Ca at 3.17 Å [distorted cuboctahedron]", "Ni3": "3 Ga (2 at 2.36 and 1 at 2.42 Å), 2 Si at 2.36 Å and 4 Ca at 3.12 Å", "Ga1": "4 Ni at 2.36 Å, 4 Si at 2.87 Å and 4 Ca at 3.16 Å", "Ga2": "5 Ni (4 at 2.38 and 1 at 2.42 Å) and 4 Ca at 3.11 Å", "Si": "4 Ni at 2.36 Å, 4 Ga at 2.87 Å and 4 Ca at 3.16 Å [distorted cuboctahedron]"}, "shortest_distances_of_other_pairs_Å": {"Ga–Ga": 3.8}, "lowest_mixture_of_other_formulas": [{"formula": "Ca3Ni4Ga4", "space_group": "I-43m", "share_of_atoms": 0.412, "formation_energy_eV_per_atom": -0.508, "structure_is_from": "the Materials Project"}, {"formula": "CaNi5Si3", "space_group": "Cmcm", "share_of_atoms": 0.3, "formation_energy_eV_per_atom": -0.601, "structure_is_from": "Alexandria"}, {"formula": "CaNi2Ga3", "space_group": "Cmcm", "share_of_atoms": 0.25, "formation_energy_eV_per_atom": -0.514, "structure_is_from": "the Materials Project"}, {"formula": "CaGa2", "space_group": "P6_3/mmc", "share_of_atoms": 0.037, "formation_energy_eV_per_atom": -0.601, "structure_is_from": "the Materials Project"}], "energy_above_that_mixture_meV_per_atom": 69}, "notes_on_the_results": {"notes": ["The formation energy is relative to fcc Ca, ferromagnetic fcc Ni, α-Ga and diamond Si.", "The magnetic order is undecided, since the lowest states are too close to rank with confidence. DFT often gives a metal weak moments that the real one lacks, so this one's may not be real."]}, "run_times": {"relaxation_and_ground_state": ["The learned potential PET-OMat, first guess at the structure, which DFT may not use (10 atoms): 8 s on 4 vCPUs (AMD EPYC).", "r²SCAN single point, 11 runs: from 12 s (10 atoms, 196 k-points, light settings) to 57 s (20 atoms, 98 k-points, spin-polarised, light settings) on 4 vCPUs (AMD EPYC), summing to 5.7 min.", "r²SCAN single point, 7 runs (spin-polarised): from 22 s (10 atoms, 576 k-points) to 40 s (20 atoms, 100 k-points, light settings) on 16 vCPUs (AMD EPYC), summing to 3.6 min.", "r²SCAN relaxation, 3 runs (spin-polarised, 5 steps): from 14 s (10 atoms, 256 k-points) to 34 s (20 atoms, 288 k-points) on 16 vCPUs (AMD EPYC), summing to 69 s.", "r²SCAN single point with band energies (10 atoms, 576 k-points, bands at 148 k-points, spin-polarised): 37 s on 16 vCPUs (AMD EPYC).", "Together these used 1.8 vCPU-hours."]}}